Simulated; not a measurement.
{"material": "amorphous SiO₂/largely crystalline HfO₂ with an oxide layer of 50% B and 50% Sc", "family": "dipole layers between amorphous silica and largely crystalline hafnia", "design": {"dopant": "B", "codopant": "Sc", "share": 50}, "added_cations_1e14_per_cm2": {"B": 3.63, "Sc": 3.63}, "method": "Learned potentials made this structure. NEP89 quenched the two films, and PET-MAD relaxed them, and then, with every mass set to 25 u, melted the middle of the stack at 5000 K, held it at 3200 K for 4.5 ps, cooled it to 1400 K in 9 ps and then to 100 K, and relaxed it. r²SCAN in our DFT code at 500 eV (PAW, Γ point, dipole correction) then relaxed it for up to 12 steps, towards 0.12 eV/Å. Atoms tagged 0 stayed where the potentials put them, and those tagged 2 moved as one body. The undoped stacks' and crystalline oxides' values were calculated beforehand in our DFT code, with the same PAW files. A threshold shift is the vacuum step of a blank, which is the same stack with a layer of HfO₂, less this stack's.", "check_against_measurements": {"summary": "This method missed its check against measured shifts twice. At first, against the stack with no layer, only three of La, Al, Y, Mg and Sc had the right sign, where four were asked. The blank was brought in after that, and Ti, Ta, Sr and three lanthanides were tried, the last with Y standing in for them in the melt. Differences between layers were then 0.32 V off (root mean square), where 0.25 was allowed and predicting no change gives 0.44. Against the blank, ten of the 11 shifts were too negative, and two of the three measured as positive weren't reproduced. The most negative shift was about twice the largest reported for it, and for the four new elements with negative measured shifts, differences were no better than predicting none. So the check supports a large change's direction, and not its size. Most measured doses are unknown, and two values are inferred from abstracts. The other elements, and the gap, thickness and energy, are unchecked.", "properties": {"threshold shift": {"bar": "missed, with differences between layers 0.32 V off, where 0.25 was allowed and predicting no change gives 0.44, and two of three measured positive shifts not reproduced", "least_change_taken_as_resolved": "0.75 V"}}}, "limits": "There is no silicon channel, gate metal or fixed charge, and the layer was put at the interface by hand. The potentials have no explicit long-range electrostatics. PET-MAD's energies favour large dipoles more than r²SCAN's do, so it probably exaggerates differences between layers. The slab's free faces can set its gap. The melt's height is fixed by an assumed volume for each oxide, which the added thickness mostly repeats.", "zero_of_the_shifts": "The blank only adds HfO₂ to HfO₂, which should shift nothing, yet its vacuum step lies 0.26 ± 0.05 V from that of the stack with no layer, for an unknown cause. So the zero of these shifts is unsure by about that much, and those from the blank were mostly more negative than the measured ones. This layer's mean shift is negative from the blank and positive from the stack with no layer, so the calculation doesn't show which way it moves a threshold.", "cells": 126, "threshold_shift_V": {"mean": -0.208, "standard_error": 0.075}, "added_thickness_angstrom": {"mean": 2.152, "standard_error": 0.022}, "slab_gap_r2SCAN_plus_HSE06_opening_eV": {"mean": 4.979, "standard_error": 0.066}, "energy_per_cation_from_crystalline_oxide_eV": {"mean": 0.2, "standard_error": 0.03}, "single_cells_shifts_V": [1.29, -2.67, 1.12, -0.69, -2.14, 0.39, 0.45, 0.11, 0.24, -0.41, -0.3, 0.6, -1.43, -1.13, -1.51, -0.33, 0.11, -1.16, -0.32, 0.8, -1.16, -1.81, 0.53, -1.07, -0.06, -0.7, 0.06, -0.05, -1.52, 1.19, 1.22, -0.45, -0.3, 0.75, -0.13, -0.47, 0.8, -0.36, -0.7, 0.02, 0.11, -0.15, -0.58, 1.59, -0.72, -0.89, -0.53, 0.52, -0.9, 0.64, -0.19, -1.55, -0.19, 0.17, 0.05, -0.15, -0.13, -0.46, 1.34, -0.05, 1.51, 0.62, -1.31, -0.49, -0.55, 0.26, -1.11, 0.7, -1.42, 0.33, -0.28, 0.5, -0.04, -0.58, -0.79, 0.36, 0.24, -0.33, -1.29, -1.1, 0.15, -0.73, -0.57, -0.32, -0.26, -0.46, -0.3, -0.63, 0.53, -0.4, 1.01, 0.03, 0.83, -0.57, -0.76, -0.43, 0.28, -1.49, 1.05, -2.21, 1.16, -0.6, 0.87, 0.79, -0.24, 0.32, -0.63, -0.94, 0.63, -1.46, -0.97, 1.2, 0.53, 0.67, -0.23, -1.53, -0.02, -0.27, -0.71, -0.13, 1.14, -0.67, -0.6, -1.96, 0.13, 0.64], "report": "Means over 126 cells, each ± its standard error. Learned potentials melted, quenched and relaxed them, and r²SCAN relaxed their middles further.\nLeft out: 2 because the gap was under 0.2 eV.\nThreshold shift from the blank: −0.21 ± 0.08 V. Single cells scatter by 0.84 V, with quartiles of −0.70, −0.25 and +0.38 V.\nThat is a dipole of −0.08 ± 0.03 D for each added cation, counted positive where the hafnia's side is positive.\nFrom the stack with no layer, the shift would be +0.06 ± 0.08 V. The check against measurements didn't settle which zero is better. The two zeros give opposite signs here.\nFormal ionic charges on the same atoms, with no electronic screening, would give −0.34 ± 0.28 V from the blank.\nIn 4 of the cells, HSE06 at fixed atoms moves the shift by −0.01 ± 0.03 V. That isn't included.\nNo measured shift was compared for B.\nMeasured with Sc alone, in other stacks: −0.05 V for a whole film of its oxide, with fixed charge taken out (Adachi et al., ECS Transactions 11(4), 157, 2007).\nB: effective coordination number 3.0, with B–O bonds of 1.37 Å. Of its oxygens, 28% also bind Si and 57% Hf. Its depths have a standard deviation of 1.8 Å.\nSc: effective coordination number 4.6, with Sc–O bonds of 2.06 Å. Of its oxygens, 33% also bind Si and 65% Hf. Its depths have a standard deviation of 1.9 Å.\nAgainst the stack with no layer, Si–O–Si bridges change by −1.4 ± 0.2 a cell, and oxygens on just one Si by +2.8 ± 0.4. Against the blank, whose HfO₂ itself opens about two bridges, they change by +0.6 ± 0.2 and −1.3 ± 0.4.\nThickness added to the stack with no layer: +2.15 ± 0.02 Å. The melt was held 2.12 Å taller, by an assumed 29.2 Å³ for each added cation with its oxygen, so this thickness mostly repeats an input.\nGap of the whole slab: 4.98 ± 0.07 eV, against 5.09 in the blank. It is r²SCAN's mean of 3.86 eV, plus the 1.12 eV that HSE06 adds in 4 of the cells.\nIn r²SCAN the highest filled state lies 94% on O, with 34% in the two unmelted outer layers. In r²SCAN the lowest empty state lies 39% on Hf, 38% on O, 19% on Sc, with 49% in the two unmelted outer layers. A state's shares are as our DFT code divides it among the atoms, and another division would give other shares.\nEnergy to take in a cation from B₂O₃ (space group 152, relaxed in r²SCAN in VASP) and Sc₂O₃ (space group 206, relaxed in r²SCAN in VASP): +0.20 ± 0.03 eV. It includes what the fast quench leaves in the glass.\nr²SCAN's root mean square force on the melted atoms was 0.19 eV/Å before it relaxed them. The largest force left in a cell has a median of 0.10 eV/Å, and is at most 2.60.", "run_times": ["melt and quench of 2 cells with the learned potential PET-MAD, 64 runs (164 atoms): 2,344 to 6,112 s each on 4 vCPUs (AMD EPYC, Intel Xeon).", "r²SCAN relaxation in our DFT code, 128 runs (164 atoms): 100 to 1,274 s each on 16 vCPUs (AMD EPYC, Intel Xeon).", "HSE06 single point in our DFT code, 4 runs (164 atoms): 484 to 896 s each on 16 vCPUs (AMD EPYC, Intel Xeon)."]}